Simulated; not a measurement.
{"formula": "MnAlSiO5", "space_group": "Pnnm", "property": "infrared spectrum", "method": {"name": "r²SCAN+U (U = 1.7 eV on Mn), from the harmonic vibrations at Γ and the Born charges, with those charges from Berry phases, and with the electronic permittivity in HSE06", "program": "dft", "known_error": "In our tests of r²SCAN on 200 measured infrared and Raman lines of 41 crystals, half of the frequencies were within 1.6% and nine in ten within 7%, soft ones worst, but no intensity was compared with a measurement; none of those tests was on a magnet."}, "notes": ["In our tests HSE06's electronic permittivity was 5% below the measured one in MnO, and 7 to 25% below PBEsol+U's in four oxides.", "By symmetry, the optical modes are 14Ag + 14B1g + 10B2g + 10B3g, seen in Raman spectra alone; 8B1u + 14B2u + 14B3u, seen in infrared spectra alone; and 9Au, seen in neither.", "Only a few kinds of bond are examined in naming a mode's motion, so it may also stretch others.", "The lines are at their harmonic, transverse frequencies. Stability away from Γ wasn't calculated. Intensities are areas, averaged over directions and for a mole of the formula as it's written. A relative one has the largest as 100, and is null where symmetry forbids the line. Brackets give the direction of the field that is absorbed. Only the main shares of the kinetic energy are given.", "The remaining notes are on the crystal's structure and ground state.", "In our tests on oxides, the gap in r²SCAN with a U missed measured ones by 0.5 eV on average, and was about as often too wide as too narrow.", "r²SCAN+U can choose the wrong magnetic order, or give one to a crystal that really has none."], "structure": {"cell": {"a": 8.027, "b": 8.114, "c": 5.65}, "sites": [["Mn", "4e", 0, 0, 0.2434], ["Al", "4g", 0.1233, 0.3637, 0], ["Si", "4g", 0.2511, 0.7444, 0], ["O", "4g", 0.0736, 0.1388, 0], ["O", "4g", 0.1052, 0.6012, 0], ["O", "4g", 0.4257, 0.6386, 0], ["O", "8h", 0.2489, 0.8557, 0.2382]], "relaxed_in": "r²SCAN+U (U = 1.7 eV on Mn)", "starting_structure": "a calculated one from the Materials Project"}, "values": {"infrared_active_lines": 36, "strongest_line_cm-1": 585, "its_intensity_km_per_mol": 1150, "total_intensity_km_per_mol": 6220, "highest_polar_longitudinal_frequency_cm-1": 1060, "lines": [{"frequency_cm-1": 132, "symmetry": "Au", "relative_intensity": null, "raman_active": false, "kinetic_energy": "Mn 53%, O 36%"}, {"frequency_cm-1": 141, "symmetry": "B2g", "relative_intensity": null, "raman_active": true, "kinetic_energy": "Mn 91%"}, {"frequency_cm-1": 145, "symmetry": "B1u (∥ c)", "relative_intensity": 0, "raman_active": false, "kinetic_energy": "O 74%, Mn 16%"}, {"frequency_cm-1": 147, "symmetry": "B3g", "relative_intensity": null, "raman_active": true, "kinetic_energy": "Mn 98%"}, {"frequency_cm-1": 154, "symmetry": "B3g", "relative_intensity": null, "raman_active": true, "kinetic_energy": "O 67%, Si 20%"}, {"frequency_cm-1": 157, "symmetry": "B2u (∥ b)", "relative_intensity": 0, "raman_active": false, "kinetic_energy": "Mn 76%, O 19%"}, {"frequency_cm-1": 161, "symmetry": "B3u (∥ a)", "relative_intensity": 2, "raman_active": false, "kinetic_energy": "Mn 57%, O 31%"}, {"frequency_cm-1": 168, "symmetry": "B2g", "relative_intensity": null, "raman_active": true, "kinetic_energy": "O 55%, Al 19%, Si 18%"}, {"frequency_cm-1": 176, "symmetry": "B3g", "relative_intensity": null, "raman_active": true, "kinetic_energy": "O 78%"}, {"frequency_cm-1": 177, "symmetry": "B3u (∥ a)", "relative_intensity": 0, "raman_active": false, "kinetic_energy": "O 46%, Mn 30%, Si 20%"}, {"frequency_cm-1": 184, "symmetry": "B2u (∥ b)", "relative_intensity": 0, "raman_active": false, "kinetic_energy": "O 66%, Al 19%"}, {"frequency_cm-1": 194, "symmetry": "Au", "relative_intensity": null, "raman_active": false, "kinetic_energy": "O 54%, Mn 18%, Al 17%"}, {"frequency_cm-1": 217, "symmetry": "Ag", "relative_intensity": null, "raman_active": true, "kinetic_energy": "O 67%, Si 20%"}, {"frequency_cm-1": 221, "symmetry": "B1u (∥ c)", "relative_intensity": 0, "raman_active": false, "kinetic_energy": "O 61%, Mn 27%"}, {"frequency_cm-1": 240, "symmetry": "B3u (∥ a)", "relative_intensity": 12, "raman_active": false, "kinetic_energy": "O 57%, Al 23%, Mn 17%"}, {"frequency_cm-1": 240, "symmetry": "B1g", "relative_intensity": null, "raman_active": true, "kinetic_energy": "O 94%"}, {"frequency_cm-1": 242, "symmetry": "B2g", "relative_intensity": null, "raman_active": true, "kinetic_energy": "Mn 52%, O 40%"}, {"frequency_cm-1": 249, "symmetry": "B3g", "relative_intensity": null, "raman_active": true, "kinetic_energy": "Mn 66%, O 31%"}, {"frequency_cm-1": 252, "symmetry": "Ag", "relative_intensity": null, "raman_active": true, "kinetic_energy": "O 87%"}, {"frequency_cm-1": 256, "symmetry": "B2u (∥ b)", "relative_intensity": 4, "raman_active": false, "kinetic_energy": "O 51%, Si 30%"}, {"frequency_cm-1": 257, "symmetry": "B2g", "relative_intensity": null, "raman_active": true, "kinetic_energy": "O 84%"}, {"frequency_cm-1": 266, "symmetry": "B1g", "relative_intensity": null, "raman_active": true, "kinetic_energy": "O 80%"}, {"frequency_cm-1": 278, "symmetry": "Ag", "relative_intensity": null, "raman_active": true, "kinetic_energy": "O 57%, Si 28%"}, {"frequency_cm-1": 298, "symmetry": "Au", "relative_intensity": null, "raman_active": false, "kinetic_energy": "O 85%"}, {"frequency_cm-1": 299, "symmetry": "B1g", "relative_intensity": null, "raman_active": true, "kinetic_energy": "O 74%, Si 18%"}, {"frequency_cm-1": 304, "symmetry": "Ag", "relative_intensity": null, "raman_active": true, "kinetic_energy": "O 71%"}, {"frequency_cm-1": 316, "symmetry": "B2u (∥ b)", "relative_intensity": 3, "raman_active": false, "kinetic_energy": "O 84%"}, {"frequency_cm-1": 322, "symmetry": "Au", "relative_intensity": null, "raman_active": false, "kinetic_energy": "O 67%, Si 20%"}, {"frequency_cm-1": 327, "symmetry": "Ag", "relative_intensity": null, "raman_active": true, "kinetic_energy": "O 43%, Al 37%, Mn 16%"}, {"frequency_cm-1": 327, "symmetry": "B1g", "relative_intensity": null, "raman_active": true, "kinetic_energy": "O 45%, Al 43%"}, {"frequency_cm-1": 329, "symmetry": "B3u (∥ a)", "relative_intensity": 5, "raman_active": false, "kinetic_energy": "O 73%"}, {"frequency_cm-1": 337, "symmetry": "B1g", "relative_intensity": null, "raman_active": true, "kinetic_energy": "O 28%, Mn 25%, Al 24%"}, {"frequency_cm-1": 342, "symmetry": "B3u (∥ a)", "relative_intensity": 0, "raman_active": false, "kinetic_energy": "O 52%, Al 26%, Si 22%"}, {"frequency_cm-1": 347, "symmetry": "B2g", "relative_intensity": null, "raman_active": true, "kinetic_energy": "O 65%, Al 20%"}, {"frequency_cm-1": 347, "symmetry": "B3g", "relative_intensity": null, "raman_active": true, "kinetic_energy": "O 70%, Al 23%"}, {"frequency_cm-1": 356, "symmetry": "B2u (∥ b)", "relative_intensity": 11, "raman_active": false, "kinetic_energy": "O 59%, Al 27%"}, {"frequency_cm-1": 359, "symmetry": "B1u (∥ c)", "relative_intensity": 0, "raman_active": false, "kinetic_energy": "O 88%"}, {"frequency_cm-1": 382, "symmetry": "B2g", "relative_intensity": null, "raman_active": true, "kinetic_energy": "O 77%"}, {"frequency_cm-1": 386, "symmetry": "B2u (∥ b)", "relative_intensity": 39, "raman_active": false, "kinetic_energy": "Al 55%, O 42%"}, {"frequency_cm-1": 396, "symmetry": "B3u (∥ a)", "relative_intensity": 16, "raman_active": false, "kinetic_energy": "O 60%, Al 32%"}, {"frequency_cm-1": 408, "symmetry": "B3g", "relative_intensity": null, "raman_active": true, "kinetic_energy": "O 76%"}, {"frequency_cm-1": 420, "symmetry": "B3u (∥ a)", "relative_intensity": 11, "raman_active": false, "kinetic_energy": "O 46%, Al 27%, Mn 26%"}, {"frequency_cm-1": 424, "symmetry": "B2u (∥ b)", "relative_intensity": 0, "raman_active": false, "kinetic_energy": "O 46%, Mn 29%"}, {"frequency_cm-1": 424, "symmetry": "Au", "relative_intensity": null, "raman_active": false, "kinetic_energy": "O 92%"}, {"frequency_cm-1": 427, "symmetry": "Ag", "relative_intensity": null, "raman_active": true, "kinetic_energy": "O 46%, Al 36%, Si 17%"}, {"frequency_cm-1": 442, "symmetry": "B1u (∥ c)", "relative_intensity": 8, "raman_active": false, "kinetic_energy": "O 78%"}, {"frequency_cm-1": 449, "symmetry": "B1g", "relative_intensity": null, "raman_active": true, "kinetic_energy": "Mn 56%, O 23%"}, {"frequency_cm-1": 456, "symmetry": "B1g", "relative_intensity": null, "raman_active": true, "kinetic_energy": "Al 55%, O 28%, Si 17%"}, {"frequency_cm-1": 480, "symmetry": "B3g", "relative_intensity": null, "raman_active": true, "kinetic_energy": "O 95%"}, {"frequency_cm-1": 481, "symmetry": "Ag", "relative_intensity": null, "raman_active": true, "kinetic_energy": "Al 39%, O 30%, Mn 30%"}, {"frequency_cm-1": 484, "symmetry": "B2g", "relative_intensity": null, "raman_active": true, "kinetic_energy": "O 93%"}, {"frequency_cm-1": 510, "symmetry": "B2u (∥ b)", "relative_intensity": 0, "raman_active": false, "kinetic_energy": "O 59%, Si 28%"}, {"frequency_cm-1": 517, "symmetry": "Ag", "relative_intensity": null, "raman_active": true, "kinetic_energy": "O 77%"}, {"frequency_cm-1": 520, "symmetry": "B3u (∥ a)", "relative_intensity": 8, "raman_active": false, "kinetic_energy": "O 76%, Si 18%"}, {"frequency_cm-1": 544, "symmetry": "B3u (∥ a)", "relative_intensity": 0, "raman_active": false, "kinetic_energy": "O 49%, Al 30%, Si 20%"}, {"frequency_cm-1": 545, "symmetry": "B1g", "relative_intensity": null, "raman_active": true, "kinetic_energy": "O 71%"}, {"frequency_cm-1": 566, "symmetry": "Ag", "relative_intensity": null, "raman_active": true, "kinetic_energy": "O 38%, Si 35%"}, {"frequency_cm-1": 578, "symmetry": "Au", "relative_intensity": null, "raman_active": false, "kinetic_energy": "O 74%, Al 17%"}, {"frequency_cm-1": 580, "symmetry": "B2u (∥ b)", "relative_intensity": 56, "raman_active": false, "kinetic_energy": "O 77%"}, {"frequency_cm-1": 581, "symmetry": "B3g", "relative_intensity": null, "raman_active": true, "kinetic_energy": "O 74%, Al 16%"}, {"frequency_cm-1": 585, "symmetry": "B1u (∥ c)", "relative_intensity": 100, "raman_active": false, "kinetic_energy": "O 63%, Mn 21%, Al 15%"}, {"frequency_cm-1": 587, "symmetry": "B2g", "relative_intensity": null, "raman_active": true, "kinetic_energy": "O 81%"}, {"frequency_cm-1": 590, "symmetry": "B1g", "relative_intensity": null, "raman_active": true, "kinetic_energy": "O 60%, Al 24%"}, {"frequency_cm-1": 600, "symmetry": "Au", "relative_intensity": null, "raman_active": false, "kinetic_energy": "O 64%, Mn 20%"}, {"frequency_cm-1": 611, "symmetry": "B1u (∥ c)", "relative_intensity": 0, "raman_active": false, "kinetic_energy": "O 39%, Al 36%, Si 23%"}, {"frequency_cm-1": 620, "symmetry": "B2g", "relative_intensity": null, "raman_active": true, "kinetic_energy": "O 41%, Al 37%, Si 19%"}, {"frequency_cm-1": 628, "symmetry": "B2u (∥ b)", "relative_intensity": 7, "raman_active": false, "kinetic_energy": "O 57%, Al 32%"}, {"frequency_cm-1": 632, "symmetry": "B3g", "relative_intensity": null, "raman_active": true, "kinetic_energy": "O 46%, Al 32%, Si 20%"}, {"frequency_cm-1": 654, "symmetry": "B1u (∥ c)", "relative_intensity": 2, "raman_active": false, "kinetic_energy": "O 93%"}, {"frequency_cm-1": 657, "symmetry": "Ag", "relative_intensity": null, "raman_active": true, "kinetic_energy": "O 48%, Si 26%, Al 22%"}, {"frequency_cm-1": 673, "symmetry": "B1g", "relative_intensity": null, "raman_active": true, "kinetic_energy": "O 75%"}, {"frequency_cm-1": 675, "symmetry": "Au", "relative_intensity": null, "raman_active": false, "kinetic_energy": "O 66%, Al 25%"}, {"frequency_cm-1": 681, "symmetry": "B3u (∥ a)", "relative_intensity": 39, "raman_active": false, "kinetic_energy": "O 58%, Al 25%"}, {"frequency_cm-1": 722, "symmetry": "B3u (∥ a)", "relative_intensity": 1, "raman_active": false, "kinetic_energy": "O 83%"}, {"frequency_cm-1": 733, "symmetry": "B1g", "relative_intensity": null, "raman_active": true, "kinetic_energy": "O 91%"}, {"frequency_cm-1": 736, "symmetry": "B2u (∥ b)", "relative_intensity": 0, "raman_active": false, "kinetic_energy": "O 73%"}, {"frequency_cm-1": 740, "symmetry": "Ag", "relative_intensity": null, "raman_active": true, "kinetic_energy": "O 91%"}, {"frequency_cm-1": 831, "symmetry": "B3u (∥ a)", "relative_intensity": 49, "raman_active": false, "kinetic_energy": "O 69%, Si 31%", "motion": "stretches Si–O"}, {"frequency_cm-1": 837, "symmetry": "B2u (∥ b)", "relative_intensity": 2, "raman_active": false, "kinetic_energy": "O 64%, Si 35%", "motion": "stretches Si–O"}, {"frequency_cm-1": 894, "symmetry": "B3u (∥ a)", "relative_intensity": 17, "raman_active": false, "kinetic_energy": "O 81%, Si 15%", "motion": "stretches Si–O"}, {"frequency_cm-1": 906, "symmetry": "B2u (∥ b)", "relative_intensity": 29, "raman_active": false, "kinetic_energy": "O 83%", "motion": "stretches Si–O"}, {"frequency_cm-1": 921, "symmetry": "Ag", "relative_intensity": null, "raman_active": true, "kinetic_energy": "O 89%", "motion": "stretches Si–O"}, {"frequency_cm-1": 941, "symmetry": "B1g", "relative_intensity": null, "raman_active": true, "kinetic_energy": "O 95%", "motion": "stretches Si–O"}, {"frequency_cm-1": 942, "symmetry": "Ag", "relative_intensity": null, "raman_active": true, "kinetic_energy": "O 79%, Si 20%", "motion": "stretches Si–O"}, {"frequency_cm-1": 952, "symmetry": "B2u (∥ b)", "relative_intensity": 37, "raman_active": false, "kinetic_energy": "O 78%, Si 21%", "motion": "stretches Si–O"}, {"frequency_cm-1": 959, "symmetry": "B3g", "relative_intensity": null, "raman_active": true, "kinetic_energy": "O 62%, Si 37%", "motion": "stretches Si–O"}, {"frequency_cm-1": 961, "symmetry": "B1u (∥ c)", "relative_intensity": 78, "raman_active": false, "kinetic_energy": "O 62%, Si 37%", "motion": "stretches Si–O"}, {"frequency_cm-1": 965, "symmetry": "B2g", "relative_intensity": null, "raman_active": true, "kinetic_energy": "O 61%, Si 39%", "motion": "stretches Si–O"}, {"frequency_cm-1": 966, "symmetry": "B3u (∥ a)", "relative_intensity": 2, "raman_active": false, "kinetic_energy": "O 76%, Si 24%", "motion": "stretches Si–O"}, {"frequency_cm-1": 966, "symmetry": "B1g", "relative_intensity": null, "raman_active": true, "kinetic_energy": "O 68%, Si 31%", "motion": "stretches Si–O"}, {"frequency_cm-1": 966, "symmetry": "Au", "relative_intensity": null, "raman_active": false, "kinetic_energy": "O 61%, Si 39%", "motion": "stretches Si–O"}, {"frequency_cm-1": 971, "symmetry": "Ag", "relative_intensity": null, "raman_active": true, "kinetic_energy": "O 77%, Si 23%", "motion": "stretches Si–O"}, {"frequency_cm-1": 1053, "symmetry": "B1g", "relative_intensity": null, "raman_active": true, "kinetic_energy": "O 67%, Si 31%", "motion": "stretches Si–O"}]}, "ground_state": {"method": "r²SCAN+U", "program": "dft", "energy_above_hull_meV_per_atom": 0, "magnetic_order": "antiferromagnetic"}, "notes_on_the_results": {"notes": ["The Born charges, as means over directions and each element's atoms, are 2.95 for Mn, 3.09 for Al, 3.28 for Si and −1.86 for O. A line's dipole needn't follow from the mean Born charges, since their principal values run from 2.10 to 4.11 for Mn, from 2.76 to 4.00 for Si and from −2.47 to −0.97 for O."]}, "run_times": {"this_property": ["r²SCAN+U finite-difference Γ-point phonons with their ground state (32 atoms, 48 k-points, spin-polarised): 18 min on 16 vCPUs (Intel Xeon).", "r²SCAN+U single point with Berry-phase polarisation, 30 runs (32 atoms, 80 k-points, spin-polarised): 21 to 67 s each on 16 vCPUs, summing to 20 min.", "HSE06 single point (32 atoms, 16 k-points, spin-polarised): 3.0 min on 16 vCPUs (AMD EPYC).", "HSE06 DFPT permittivity and Born charges with their ground state (32 atoms, 16 k-points, further k-points of its own for the field's response, spin-polarised): 4.5 min on 32 vCPUs (AMD EPYC).", "Together these used 13 vCPU-hours."]}}